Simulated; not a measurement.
{"series": "Permittivity and gap: rock-salt MgO with 2 Sc for Mg in 16 formula units, made neutral, in the lowest arrangement found, stress-free", "what_changes": "what makes it neutral", "about": "These values are gathered from the members' own records, and the series may have further members that aren't given here. A pair of members is compared in the methods that have both. The methods disagree on it if two put it in opposite orders, each by more than any stated margin, and it's otherwise too close to tell if one is within that margin. Signs are counted likewise. A percentage is null where the mean size is within the margin. Agreement between methods doesn't show that they're right.", "quantities": [{"quantity": "1000 over the mean static permittivity", "methods_and_checks": ["DFT in VASP at 0 K, in small ordered cells, from structures that the learned potential PET-MAD proposed. Each functional has its own relaxations. Of the checks against measurements that bear on such cells, r²SCAN+rVV10 passed 2 and missed 1, as the members' records say. It missed the check of changes with doping and alloying. A doped cell is one arrangement in one shape of cell, either of which can decide the sign of a change. Measured films of about Mg₁₃Be₃O₁₆ have a permittivity of 18 (Lee and others), nearly twice MgO's, which this method misses: r²SCAN+rVV10 gives about 9.6, against MgO's 9.5."], "members": [{"member": "1 Mg vacancy", "r²SCAN+rVV10": 88.6, "PBEsol": 83.0, "LDA": 88.7}, {"member": "2 Li for Mg", "note": "As the cell repeats, its added Sc and Li atoms form endless rows of sites under 4 Å apart.", "r²SCAN+rVV10": 85.1, "PBEsol": 79.3, "LDA": 84.8}, {"member": "2 N for O", "r²SCAN+rVV10": 83.6, "PBEsol": 78.6, "LDA": 83.9}], "agreement": {"margin": 0.7, "all methods": {"on_each_member's_sign": {"agree": 3, "disagree": 0}, "on_each_pair's_order": {"agree": 2, "disagree": 0, "too_close_to_tell": 1}}, "PBEsol against r²SCAN+rVV10": {"on_each_member's_sign": {"agree": 3, "disagree": 0}, "on_each_pair's_order": {"agree": 2, "disagree": 0, "too_close_to_tell": 1}, "mean_difference": -5.47, "mean_absolute_difference_as_percent_of_the_mean_size": 6.4, "mean_absolute_difference_in_changes_between_members_as_percent_of_their_mean_size": 16.0}, "LDA against r²SCAN+rVV10": {"on_each_member's_sign": {"agree": 3, "disagree": 0}, "on_each_pair's_order": {"agree": 3, "disagree": 0}, "mean_difference": 0.0333, "mean_absolute_difference_as_percent_of_the_mean_size": 0.3, "mean_absolute_difference_in_changes_between_members_as_percent_of_their_mean_size": 12.0}}}, {"quantity": "the permittivity between fields of ±1 MV/cm along the most polarisable axis", "methods_and_checks": ["DFT in VASP at 0 K, in small ordered cells, from structures that the learned potential PET-MAD proposed. Each functional has its own relaxations. For such cells it has no check against measurements. A doped cell is one arrangement in one shape of cell, either of which can decide the sign of a change."], "members": [{"member": "1 Mg vacancy", "r²SCAN+rVV10": 11.7, "PBEsol": 12.4, "LDA": 11.6}, {"member": "2 Li for Mg", "note": "As the cell repeats, its added Sc and Li atoms form endless rows of sites under 4 Å apart.", "r²SCAN+rVV10": 12.0, "PBEsol": 12.9, "LDA": 12.1}, {"member": "2 N for O", "r²SCAN+rVV10": 12.3, "PBEsol": 13.0, "LDA": 12.2}], "agreement": {"margin": 0.4, "all methods": {"on_each_member's_sign": {"agree": 3, "disagree": 0}, "on_each_pair's_order": {"agree": 1, "disagree": 0, "too_close_to_tell": 2}}, "PBEsol against r²SCAN+rVV10": {"on_each_member's_sign": {"agree": 3, "disagree": 0}, "on_each_pair's_order": {"agree": 1, "disagree": 0, "too_close_to_tell": 2}, "mean_difference": 0.767, "mean_absolute_difference_as_percent_of_the_mean_size": 6.4, "mean_absolute_difference_in_changes_between_members_as_percent_of_their_mean_size": 33.3}, "LDA against r²SCAN+rVV10": {"on_each_member's_sign": {"agree": 3, "disagree": 0}, "on_each_pair's_order": {"agree": 1, "disagree": 0, "too_close_to_tell": 2}, "mean_difference": -0.0333, "mean_absolute_difference_as_percent_of_the_mean_size": 0.8, "mean_absolute_difference_in_changes_between_members_as_percent_of_their_mean_size": 33.3}}}, {"quantity": "the gap, in eV", "methods_and_checks": ["DFT in VASP at 0 K, in small ordered cells, from structures that the learned potential PET-MAD proposed. Each functional has its own relaxations, but for the hybrids and any G₀W₀, which are on the r²SCAN+rVV10 structures. Of the checks against measurements that bear on such cells, HSE06 passed 1 and missed none, as the members' records say. A doped cell is one arrangement in one shape of cell, either of which can decide the sign of a change."], "members": [{"member": "1 Mg vacancy", "r²SCAN+rVV10": 5.33, "PBEsol": 4.59, "LDA": 4.74, "HSE06": 6.55, "dielectric-dependent hybrid": 7.73}, {"member": "2 Li for Mg", "note": "As the cell repeats, its added Sc and Li atoms form endless rows of sites under 4 Å apart.", "r²SCAN+rVV10": 5.09, "PBEsol": 4.54, "LDA": 4.53, "HSE06": 6.44, "dielectric-dependent hybrid": 7.64}, {"member": "2 N for O", "r²SCAN+rVV10": 4.54, "PBEsol": 3.85, "LDA": 4.01, "HSE06": 5.53, "dielectric-dependent hybrid": 6.47}], "agreement": {"margin": 0.02, "all methods": {"on_each_member's_sign": {"agree": 3, "disagree": 0}, "on_each_pair's_order": {"agree": 3, "disagree": 0}}, "PBEsol against r²SCAN+rVV10": {"on_each_member's_sign": {"agree": 3, "disagree": 0}, "on_each_pair's_order": {"agree": 3, "disagree": 0}, "mean_difference": -0.66, "mean_absolute_difference_as_percent_of_the_mean_size": 13.2, "mean_absolute_difference_in_changes_between_members_as_percent_of_their_mean_size": 24.1}, "LDA against r²SCAN+rVV10": {"on_each_member's_sign": {"agree": 3, "disagree": 0}, "on_each_pair's_order": {"agree": 3, "disagree": 0}, "mean_difference": -0.56, "mean_absolute_difference_as_percent_of_the_mean_size": 11.2, "mean_absolute_difference_in_changes_between_members_as_percent_of_their_mean_size": 7.6}, "HSE06 against r²SCAN+rVV10": {"on_each_member's_sign": {"agree": 3, "disagree": 0}, "on_each_pair's_order": {"agree": 3, "disagree": 0}, "mean_difference": 1.19, "mean_absolute_difference_as_percent_of_the_mean_size": 23.8, "mean_absolute_difference_in_changes_between_members_as_percent_of_their_mean_size": 45.6}, "dielectric-dependent hybrid against r²SCAN+rVV10": {"on_each_member's_sign": {"agree": 3, "disagree": 0}, "on_each_pair's_order": {"agree": 3, "disagree": 0}, "mean_difference": 2.29, "mean_absolute_difference_as_percent_of_the_mean_size": 46.0, "mean_absolute_difference_in_changes_between_members_as_percent_of_their_mean_size": 78.5}}}]}